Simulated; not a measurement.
{"formula": "Rb2K2ZnAs2", "space_group": "R-3m", "property": "electric field gradients and quadrupole couplings", "method": {"name": "r²SCAN+rVV10", "program": "dft", "known_error": "In our tests on 74 crystals, 83 quadrupole couplings of various elements lay typically 10% from the measured ones, and within 25% four times in five, though small ones can be far off."}, "notes": ["The gradients are for atoms at rest. Vzz is the tensor's principal value of largest size. A coupling is the size of eQVzz/h, for the isotope's tabulated quadrupole moment Q (Stone, IAEA, INDC(NDS)-0833, 2021)."], "caution": "The crystal's structure or ground state is in some doubt; see the notes after the results.", "values": {"sites": {"Rb": {"Vzz_1e21_V_per_m2": 6.8, "asymmetry": 0.0, "isotope": "87Rb", "quadrupole_coupling_size_MHz": 21.9, "highest_NQR_line_MHz": 11.0}, "K": {"Vzz_1e21_V_per_m2": 0.06, "asymmetry": 0.0, "isotope": "39K", "quadrupole_coupling_size_MHz": 0.087, "highest_NQR_line_MHz": 0.044}, "Zn": {"Vzz_1e21_V_per_m2": -15.8, "asymmetry": 0.0, "isotope": "67Zn", "quadrupole_coupling_size_MHz": 46.6, "highest_NQR_line_MHz": 14.0}, "As": {"Vzz_1e21_V_per_m2": 5.96, "asymmetry": 0.0, "Vzz_axis": "along c (towards a neighbouring Zn)", "isotope": "75As", "quadrupole_coupling_size_MHz": 44.8, "highest_NQR_line_MHz": 22.4}}}, "structure": {"cell": {"a": 5.863, "c": 26.546}, "sites": [["Rb", "6c", 0, 0, 0.381], ["K", "6c", 0, 0, 0.2087], ["Zn", "3a", 0, 0, 0], ["As", "6c", 0, 0, 0.086]], "relaxed_in": "r²SCAN+rVV10", "starting_structure": "a calculated one, made by putting other elements into a structure from the Materials Project or the Crystallography Open Database and relaxing it with the learned potential PET-OMat"}, "ground_state": {"method": "r²SCAN+rVV10", "program": "dft", "energy_above_hull_meV_per_atom": 6, "magnetic_order": "none"}, "notes_on_the_results": {"notes": ["By Löwdin's projections, As's p orbital along the axis of Vzz holds 1.44 electrons, and the two across it 1.64 each on average. These counts move charge from anions to cations, so they compare only between sites with like neighbours, and to about 0.03 electron. In our tests such counts followed large changes of a gradient, but not always those of about 10%.", "The remaining notes are on the crystal's structure and ground state.", "At its size, the gap in r²SCAN+rVV10 is typically 20 to 40% too narrow, by our tests, and can be under half the real one."]}, "run_times": {"this_property": ["r²SCAN+rVV10 single point with electric field gradients (7 atoms, 196 k-points): 24 s on 4 vCPUs (Intel Xeon).", "r²SCAN+rVV10 single point (7 atoms, 196 k-points): 21 s on 4 vCPUs (Intel Xeon).", "Together these used 3.0 vCPU-minutes."]}}